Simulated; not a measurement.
{"formula": "CsCoCl3·2H2O", "space_group": "Pcca", "property": "lattice thermal conductivity", "of": {"temperature_K": 600}, "method": {"name": "the phonons' Boltzmann equation with three-phonon, four-phonon and isotope scattering but none by spins, and wave-like tunnelling between branches, on forces from r²SCAN+U", "program": "The DFT code, phono3py 4.13 and FourPhonon 1.3, with our own scripts for the force constants", "known_error": "In our tests near 300 K, some in PBEsol, crystals that were too anharmonic for this method or had imaginary modes came out at 0.3 to 4 times the measured value."}, "notes": ["The crystal is taken as perfectly ordered, and any mixing of its elements on one kind of site, as in a solid solution, would usually lower the conductivity, and greatly if their masses differ widely.", "The forces are those of the antiferromagnetic state that was calculated, at 0 K. Heat that the spins carry is left out, and so is their scattering of phonons. That scattering would lower the lattice's part, above all where the spins are disordered. In our test at 300 K, MnF₂, MnO and MnTe, and NiO and Fe₂O₃ with a U, came out at 0.7 to 1.4 times their measured conductivities, but Cr₂O₃ at 3.4 times.", "An element's sites are numbered in the order in which the structure lists them.", "Wavevectors q are in the reciprocal axes of the conventional cell.", "The remaining notes are on the crystal's structure and ground state.", "In our tests on five chlorides and bromides, the gap in r²SCAN with a U was up to 1.5 eV too narrow.", "r²SCAN+U can choose the wrong magnetic order, or give one to a crystal that really has none."], "caution": "Some of these results are doubtful; see the notes after them.", "values": {"conductivity_W_per_m_K": null}, "structure": {"cell": {"a": 8.841, "b": 7.208, "c": 11.461}, "sites": [["Cs", "4d", 0.25, 0, 0.1476], ["Co", "4c", 0, 0.4779, 0.25], ["O", "8f", 0.0653, 0.3097, 0.8652], ["H", "8f", 0.0201, 0.3162, 0.9429], ["H", "8f", 0.1748, 0.3025, 0.8777], ["Cl", "4e", 0.25, 0.5, 0.1521], ["Cl", "8f", 0.0868, 0.241, 0.389]], "relaxed_in": "r²SCAN+U (U = 2.3 eV on Co)", "starting_structure": "a calculated one from the Materials Cloud three-dimensional crystals database, as copied in the data set Massive Atomic Diversity"}, "ground_state": {"method": "r²SCAN+U", "program": "dft", "energy_above_hull_meV_per_atom": 0, "magnetic_order": "antiferromagnetic"}, "notes_on_the_results": {"notes": ["Those differ slightly, which adds to the error of any difference between the runs, and can by itself fail a check.", "The conductivity isn't settled, since in displacements as large as thermal motion's at 600 K the cubic forces are 31.0% of the harmonic ones, and we trust force constants of the lattice at rest only up to 30%. The fitted force constants give no imaginary phonon.", "Its phonons' widths are on average 32.5% of their frequencies, counting none as over 100%, where we trust this perturbation theory only up to 8%. Without four-phonon scattering, whose calculated rates are unsure once they are so high, the mean width would be 8.5%. The solution itself came to 1.28 W/(m K), as a mean over directions. That and the figures below may be far off, and count as no values. In our tests, crystals that were too anharmonic mostly came out at 0.4 to 0.9 times their measured conductivities, but CuI at 4 times. The force constants were fitted to the forces in 36 randomly displaced supercells, with Born charges found by perturbation theory with PBEsol+U, on the crystal as relaxed in that, with a U of 3.32 eV on Co.", "By direction, the solution came to 2.05 W/(m K) along a, 0.28 along b and 1.50 along c.", "The heat capacity is 1.99 MJ/(m³ K). In displacements as large as classical thermal motion's, the cubic forces are 31% of the harmonic ones. The strongest bonds set that figure, which says little of a loosely held atom. Over all the modes, most of which carry little heat, the phonons' widths are on average 32.5% of their frequencies, and would be 8.5% without four-phonon scattering. Four-phonon collisions make 36% of the scattering of those that carry the heat.", "Half of the heat is carried by phonons below 34 cm⁻¹, and nine tenths below 153, in a spectrum that reaches 3548 and whose widest gap runs from 1638 to 3434. Half is carried by free paths of over 0.96 nm, in modes that hold 1.3% of the heat capacity. Half is carried by phonons that are faster than 1.3 km/s, and half by those that live longer than 0.96 ps. These medians follow whichever modes still carry the heat, so more scattering can raise them. Those figures are of the mean over directions. In the worst one, half of the heat is carried by modes that hold 0.24% of the heat capacity, and the carriers' velocities have a median component that way of 1.3 km/s, and their lifetimes a median of 2.3 ps. In the best, those are 3.7%, 0.89 km/s and 0.41 ps.", "By frequency, in steps of 25 cm⁻¹ from zero, the shares of the heat are 39, 20, 12, 8, 6, 5, 3, 3 and 3%, with 2% above 225. By branch, counted from the lowest at each wavevector, the first 6 carry 23, 17, 7, 2, 5 and 1%, and the other 126 together 45%.", "These are the 8 modes with the largest shares of the heat on this mesh of 105 wavevectors, each with its number of equivalent wavevectors, its frequency, speed and lifetime, and their joint share: branch 3 at q = (0, 1/7, 0), ×2, 21 cm⁻¹, 3.1 km/s, 3.9 ps, 5.0%; branch 2 at q = (0, 1/7, 1/3), ×4, 22 cm⁻¹, 1.9 km/s, 3.1 ps, 4.2%; branch 1 at q = (1/5, 1/7, 1/3), ×8, 24 cm⁻¹, 1.6 km/s, 2.3 ps, 3.5%; branch 1 at q = (1/5, 1/7, 0), ×4, 14 cm⁻¹, 1.6 km/s, 4.6 ps, 3.2%; branch 1 at q = (1/5, 0, 0), ×2, 11 cm⁻¹, 1.5 km/s, 7.5 ps, 3.1%; branch 2 at q = (1/5, 1/7, 0), ×4, 20 cm⁻¹, 1.9 km/s, 2.6 ps, 2.6%; branch 2 at q = (0, 0, 1/3), ×2, 15 cm⁻¹, 1.4 km/s, 5.0 ps, 2.4%; branch 1 at q = (0, 1/7, 1/3), ×4, 18 cm⁻¹, 1.4 km/s, 3.1 ps, 2.4%. The modes nearest Γ also stand for the longer waves that the mesh misses, so their shares, and those of the lowest frequencies, depend on the mesh. The four-phonon rates are sampled at random, so the lifetime and share of a mode that is scattered mostly that way can be far off.", "It would be 7% higher without four-phonon scattering, the same with one isotope of each element, and the same by relaxation times, which treat every collision as resisting the flow. Tunnelling between modes gives 92% of it, or 1.2 W/(m K), which is left out of the shares of the heat above. In grains of 100 nm, whose walls scatter every phonon, it is 1.27 W/(m K), or 99% as much. That includes 1.2 W/(m K) of tunnelling, which was calculated again with the walls' scattering added to the modes' widths. Of the heat in those grains, tunnelling aside, half is carried below 34 cm⁻¹ and nine tenths below 155, and the lowest three branches carry 45%. With tunnelling, the conductivity within such a grain is 2.04 W/(m K) along a, 0.27 along b and 1.50 along c. Tunnelling isn't calculated again for the mean values without four-phonon scattering and with one isotope of each element, but is held at 1.2 W/(m K).", "By the fitted force constants, the lowest optical mode at Γ is 30 cm⁻¹, with 83% of its kinetic energy on Cs and 10% on Cl; and the lowest mode of the waves that double the cell, at q = (0, 0, 1/2), is 19 cm⁻¹, with 37% of its kinetic energy on Cs, 33% on Cl (21% on Cl2 and 11% on Cl1) and 19% on Co. Under 40 cm⁻¹ the fit can be off by tens of cm⁻¹, and can hide a weak instability. A mode can be low because its atoms are heavy, so these shares needn't show which atom is held most loosely.", "At 600 K its phonons are strongly damped. Heat then also shifts their frequencies, which is left out, and can change the value by a third or more. The widths and the four-phonon share may be too high, and the conductivity too low, since the crystal has stiff bonds, with phonons up to 3548 cm⁻¹, and where such bonds swing, as in a molecular ion, this method can overstate four-phonon scattering. Hydrogen's zero-point motion is large, and its effect on the force constants is left out. In our test, r²SCAN gave LiH 1.5 times its measured conductivity, and NaH 3 times a pressed pellet's.", "A separate calculation of its harmonic spectrum, by frozen waves, found no imaginary mode at its own wavevectors."]}, "run_times": {"this_property": ["Drawing of randomly displaced supercells: 3 s on 4 vCPUs (AMD EPYC).", "r²SCAN+U single point, 27 runs (spin-polarised): from 2.1 min (220 atoms, 1 k-point) to 18 min (220 atoms, 4 k-points) on 16 vCPUs (AMD EPYC), summing to 3.0 h.", "r²SCAN+U single point, 5 runs (spin-polarised): from 27 min to 46 min (both of those: 220 atoms, 1 k-point) on 16 vCPUs (AMD EPYC), summing to 2.8 h.", "r²SCAN+U single point, 8 runs (spin-polarised): from 31 min (176 atoms, 2 k-points) to 3.9 h (220 atoms, 4 k-points) on 32 vCPUs, summing to 10 h.", "r²SCAN+U single point, with its SCF unconverged (220 atoms, 4 k-points, spin-polarised): 30 min on 32 vCPUs (AMD EPYC).", "r²SCAN+U single point, with its SCF unconverged, 7 runs (spin-polarised): from 18 min (176 atoms, 2 k-points) to 43 min (176 atoms, 4 k-points) on 16 vCPUs (AMD EPYC), summing to 3.8 h.", "PBEsol+U single point, 2 runs (44 atoms, 18 k-points, spin-polarised): 58 to 61 s each on 4 vCPUs (AMD EPYC).", "PBEsol+U single point (44 atoms, 72 k-points, spin-polarised): 42 s on 16 vCPUs (AMD EPYC).", "PBEsol+U search for the lowest filling of the orbitals (44 atoms, 4 k-points, spin-polarised, light settings): 4.6 min on 4 vCPUs (AMD EPYC).", "PBEsol+U relaxation (44 atoms, 18 k-points, spin-polarised, 7 steps): 43 s on 16 vCPUs (AMD EPYC).", "PBEsol+U single point with band energies, 2 runs (44 atoms, 72 k-points, spin-polarised): 67 s (bands at 16 k-points) and 73 s (bands at 44 k-points) on 16 vCPUs (AMD EPYC).", "PBEsol+U DFPT permittivity and Born charges with their ground state (44 atoms, 24 k-points, 32-point k-mesh for the field's response in a reduced basis, spin-polarised): 8.3 min on 16 vCPUs (AMD EPYC).", "phono3py and FourPhonon, phonon Boltzmann transport with three-phonon scattering and randomly sampled four-phonon processes, after a fit of force constants to given forces (44 atoms, 105 three-phonon q-points): 11 min on 16 vCPUs (Intel Xeon).", "Together these used 512 vCPU-hours."]}}